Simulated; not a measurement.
{"formula": "Ca3Ag2In4", "space_group": "C2/m", "property": "surface energy and work function", "of": {"face": "(0 0 1)", "terminations": ["In, with Ca at 0.68 Å beneath it as cut", "Ag, with CaIn at 0.81 Å beneath it as cut"]}, "method": {"name": "r²SCAN on a slab", "program": "dft"}, "notes": ["The slab's two sides differ, so its energy and stress are their means, and any pair of numbers is in the order of the terminations.", "The slab is bare and stoichiometric. A learned potential (PET-OMat) chose its cut and starting positions, from which r²SCAN relaxed it, with its middle held."], "caution": "Some of these results are doubtful; see the notes after them.", "structure": {"cell": {"a": 11.287, "b": 4.837, "c": 9.3, "beta": 115.08}, "sites": [["Ca", "2a", 0, 0, 0], ["Ca", "4i", 0.3199, 0, 0.3569], ["Ag", "4i", 0.409, 0, 0.738], ["In", "4i", 0.0228, 0, 0.3591], ["In", "4i", 0.2619, 0, 0.9189]], "relaxed_in": "r²SCAN", "starting_structure": "a calculated one from the Alexandria database", "slab": {"atoms": 18, "thickness_A": 16.8, "surface_cell": {"a": 4.84, "b": 6.14, "gamma": 113.2}}}, "values": {"mean_surface_energy_J_per_m2": null, "work_function_eV": null}, "ground_state": {"method": "r²SCAN", "program": "dft", "energy_above_hull_meV_per_atom": 2, "magnetic_order": "none"}, "notes_on_the_results": {"notes": ["More than 3.5 Å below the face, neighbouring atoms move 0.6 Å against each other as the slab relaxes, so it may no longer be a piece of this crystal. So its figures are unreliable, and none is given as a value.", "The cut breaks 14.7 Ca–In (3.24 to 3.84 Å), 7.3 Ca–Ag (3.27 Å), 3.7 Ag–In (2.82 Å), 3.7 Ca–Ca (3.73 Å) and 3.7 In–In (3.16 Å) bonds per nm², for the two new faces together."], "on_the_method": {"known_error": "None applies, since it gives no value."}}, "run_times": {"this_property": ["The learned potential PET-OMat, first guess at the structure, which DFT may not use (9 atoms): 7 s on 4 vCPUs (AMD EPYC).", "The learned potential PET-OMat, screening and relaxations of candidate slabs, 3 runs (at most 112 atoms): from 52 s (1 face) to 6.0 min (16 faces) on 16 vCPUs (AMD EPYC), summing to 8.0 min.", "r²SCAN relaxation in a fixed cell, 5 runs (cell with vacuum): from 30 s (18 atoms, 64 k-points, 5 steps) to 2.6 min (27 atoms, 64 k-points, 5 steps) on 16 vCPUs, summing to 6.4 min.", "r²SCAN single point, 9 runs: from 19 s (18 atoms, 144 k-points, cell with vacuum) to 1.7 min (54 atoms, 42 k-points, cell with vacuum) on 16 vCPUs, summing to 8.9 min.", "Together these used 6.2 vCPU-hours.", "These runs were for 5 cuts of its faces together."]}}